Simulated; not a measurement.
{"series": "XPS lines: The electrode's outermost Ti site at interface 1, in a stack of monoclinic HfO₂(010) between TiN(001) electrodes, by what takes it", "what_changes": "what takes it. The atom with the hole differs too, as each member says", "about": "These values are gathered from the members' own records, and the series may have further members that aren't given here. A pair of members is compared in the methods that have both. The methods disagree on it if two put it in opposite orders, each by more than any stated margin, and it's otherwise too close to tell if one is within that margin. Signs are counted likewise. A percentage is null where the mean size is within the margin. Agreement between methods doesn't show that they're right.", "quantities": [{"quantity": "the change that the defect makes in an atom's N 1s binding energy, in eV", "methods_and_checks": ["XPS binding energies by ΔSCF in VASP 6.6.1, with plane waves to 420 eV and PAW potentials, in the meta-GGA r²SCAN, the meta-GGA LAK and the GGA PBEsol, each self-consistent. A binding energy is the total energy with one core electron taken from one atom, less the ground state's, with the atoms held. The valence electrons relax about the hole. The hole is spherical and has no spin, and the other core electrons are frozen, so there are no multiplets, spin–orbit splittings, satellites or widths. The structures were relaxed beforehand in our DFT code's r²SCAN. The runs have the one k-point (¼, ¼, 0), 0.2 eV of Gaussian smearing and no spin. The electron goes to the Fermi level, so the cell stays neutral. The hole's periodic images are removed by this study's own model of a Gaussian charge between grounded plates, with the oxide's calculated optical permittivity. The metal's electrons screen the hole, partly on its own atom, whose gain is counted in the bands within about 1 eV of the Fermi level. Holes are made only in the metal and within about 5.5 Å of it, since in so small a cell a further one and its images can pull the oxide's conduction band down to the Fermi level. The defect has the lowest form that a search found near its site, from starts that were built by rule or proposed by learned potentials. It's named as it was built, and its bonds show what it became. Only a few of the added and near atoms have a hole. Most near ones were picked for a bond to an added atom or for the largest change of their potential in our DFT code, so they aren't typical. The Fermi level sets its charge. Its own images are removed by that model too, with the static permittivity and a charge that is fitted to the far atoms' levels. Each binding energy is calculated as a difference from the same line in a gas, and put on an absolute scale by the measured N 1s at 405.56 eV in NH₃ (as given in Huang, J. Chem. Theory Comput., 20, 7990, 2024). A shift uses no measured value. Against measurements, this study's HSE06 values (r²SCAN's at metals) were off on average by 0.32 eV (28.4%) in 55 shifts of atoms at interfaces or defects (with the right sign in 50 of the 51 of 0.3 eV or more), 0.33 eV (12.1%) in 16 shifts between layers (with the right sign in 16 of the 16 of 0.3 eV or more) and 0.42 eV (42% of a typical shift of 1 eV) in 38 lines counted from another element's or from a metal's Fermi level. Our marks are 25% with nine right signs in ten for each of the first two groups, and 0.5 eV for the third. By those, the first misses. Without GeO₂'s values, whose miss led us to change Ge's PAW file, the first group was 0.29 eV (26.6%) off, and the first misses. 49 more measured values have no calculated one. A measured peak's assignment to a bonding is itself often inferred, and some were measured on another shell, as Ga's and Ge's 3d. As a test of the frozen core, HSE06's shifts between gas molecules were set against all-electron ΔSCF in PySCF: N 1s was, on average over 5 shifts, 0.07 eV (2%) off. Each value is one atom's, in one small model, and atoms of one bonding differ by a few tenths of an eV in a glass. The core is frozen but for the hole."], "members": [{"member": "Al in place of Ti (built at Ti113), 0.4 Å outside the electrode's outer plane at interface 1: N81, 2.5 Å from the defect's centre, with bonds to five Ti", "r²SCAN": -0.31, "LAK": -0.33, "PBEsol": -0.29}, {"member": "La in place of Ti (built at Ti113), 1.0 Å outside the electrode's outer plane at interface 1: N102, bonded to the added La, with bonds to four Ti and one La", "note": "With the defect, 4 bonds beyond the defect's own atoms have formed or broken, so the changes include a rearrangement of the stack.", "r²SCAN": -0.43, "LAK": -0.45, "PBEsol": -0.41}, {"member": "La in place of Ti (built at Ti113), 1.0 Å outside the electrode's outer plane at interface 1: N109, bonded to the added La, with bonds to four Ti and one La", "note": "With the defect, 4 bonds beyond the defect's own atoms have formed or broken, so the changes include a rearrangement of the stack.", "r²SCAN": -0.42, "LAK": -0.43, "PBEsol": -0.41}, {"member": "Si in place of Ti (built at Ti113), 0.5 Å outside the electrode's outer plane at interface 1: N81, 2.7 Å from the defect's centre, with bonds to five Ti", "r²SCAN": -0.47, "LAK": -0.49, "PBEsol": -0.43}, {"member": "a vacancy of Ti (built at Ti113), in the electrode's outer plane at interface 1: N109, 2.2 Å from the defect's centre, with bonds to four Ti", "r²SCAN": -0.67, "LAK": -0.68, "PBEsol": -0.66}], "agreement": {"margin": 0.1, "all methods": {"on_each_member's_sign": {"agree": 5, "disagree": 0}, "on_each_pair's_order": {"agree": 6, "disagree": 0, "too_close_to_tell": 4}}, "LAK against r²SCAN": {"on_each_member's_sign": {"agree": 5, "disagree": 0}, "on_each_pair's_order": {"agree": 6, "disagree": 0, "too_close_to_tell": 4}, "mean_difference": -0.016, "mean_absolute_difference_as_percent_of_the_mean_size": 3.5, "mean_absolute_difference_in_changes_between_members_as_percent_of_their_mean_size": 3.9}, "PBEsol against r²SCAN": {"on_each_member's_sign": {"agree": 5, "disagree": 0}, "on_each_pair's_order": {"agree": 7, "disagree": 0, "too_close_to_tell": 3}, "mean_difference": 0.02, "mean_absolute_difference_as_percent_of_the_mean_size": 4.3, "mean_absolute_difference_in_changes_between_members_as_percent_of_their_mean_size": 9.1}}}, {"quantity": "the change that the defect makes in an atom's O 1s binding energy, in eV", "methods_and_checks": ["XPS binding energies by ΔSCF in VASP 6.6.1, with plane waves to 420 eV and PAW potentials, in the meta-GGA r²SCAN, the meta-GGA LAK and the GGA PBEsol, each self-consistent. A binding energy is the total energy with one core electron taken from one atom, less the ground state's, with the atoms held. The valence electrons relax about the hole. The hole is spherical and has no spin, and the other core electrons are frozen, so there are no multiplets, spin–orbit splittings, satellites or widths. The structures were relaxed beforehand in our DFT code's r²SCAN. The runs have the one k-point (¼, ¼, 0), 0.2 eV of Gaussian smearing and no spin. The electron goes to the Fermi level, so the cell stays neutral. The hole's periodic images are removed by this study's own model of a Gaussian charge between grounded plates, with the oxide's calculated optical permittivity. The metal's electrons screen the hole, partly on its own atom, whose gain is counted in the bands within about 1 eV of the Fermi level. Holes are made only in the metal and within about 5.5 Å of it, since in so small a cell a further one and its images can pull the oxide's conduction band down to the Fermi level. The defect has the lowest form that a search found near its site, from starts that were built by rule or proposed by learned potentials. It's named as it was built, and its bonds show what it became. Only a few of the added and near atoms have a hole. Most near ones were picked for a bond to an added atom or for the largest change of their potential in our DFT code, so they aren't typical. The Fermi level sets its charge. Its own images are removed by that model too, with the static permittivity and a charge that is fitted to the far atoms' levels. Each binding energy is calculated as a difference from the same line in a gas, and put on an absolute scale by the measured O 1s at 539.9 eV in H₂O (as given in Huang, J. Chem. Theory Comput., 20, 7990, 2024). A shift uses no measured value. Against measurements, this study's HSE06 values (r²SCAN's at metals) were off on average by 0.32 eV (28.4%) in 55 shifts of atoms at interfaces or defects (with the right sign in 50 of the 51 of 0.3 eV or more), 0.33 eV (12.1%) in 16 shifts between layers (with the right sign in 16 of the 16 of 0.3 eV or more) and 0.42 eV (42% of a typical shift of 1 eV) in 38 lines counted from another element's or from a metal's Fermi level. Our marks are 25% with nine right signs in ten for each of the first two groups, and 0.5 eV for the third. By those, the first misses. Without GeO₂'s values, whose miss led us to change Ge's PAW file, the first group was 0.29 eV (26.6%) off, and the first misses. 49 more measured values have no calculated one. A measured peak's assignment to a bonding is itself often inferred, and some were measured on another shell, as Ga's and Ge's 3d. Of the shifts in the first two groups, O's 12 were 0.50 eV (32.1%) off. As a test of the frozen core, HSE06's shifts between gas molecules were set against all-electron ΔSCF in PySCF: O 1s was, on average over 15 shifts, 0.02 eV (1%) off. Each value is one atom's, in one small model, and atoms of one bonding differ by a few tenths of an eV in a glass. The core is frozen but for the hole."], "members": [{"member": "Al in place of Ti (built at Ti113), 0.4 Å outside the electrode's outer plane at interface 1: O123, bonded to the added Al, with bonds to two Hf and one Al", "r²SCAN": 0.39, "LAK": 0.39, "PBEsol": 0.36}, {"member": "La in place of Ti (built at Ti113), 1.0 Å outside the electrode's outer plane at interface 1: O123, bonded to the added La, with bonds to three Hf and one La", "note": "With the defect, 4 bonds beyond the defect's own atoms have formed or broken, so the changes include a rearrangement of the stack.", "r²SCAN": 0.48, "LAK": 0.42, "PBEsol": 0.46}, {"member": "Si in place of Ti (built at Ti113), 0.5 Å outside the electrode's outer plane at interface 1: O123, bonded to the added Si, with bonds to two Hf and one Si", "r²SCAN": 1.08, "LAK": 1.11, "PBEsol": 1.0}, {"member": "a vacancy of Ti (built at Ti113), in the electrode's outer plane at interface 1: O123, 2.8 Å from the defect's centre, with bonds to three Hf", "r²SCAN": -0.07, "LAK": -0.08, "PBEsol": -0.08}], "agreement": {"margin": 0.1, "all methods": {"on_each_member's_sign": {"agree": 3, "disagree": 0, "too_close_to_tell": 1}, "on_each_pair's_order": {"agree": 5, "disagree": 0, "too_close_to_tell": 1}}, "LAK against r²SCAN": {"on_each_member's_sign": {"agree": 3, "disagree": 0, "too_close_to_tell": 1}, "on_each_pair's_order": {"agree": 5, "disagree": 0, "too_close_to_tell": 1}, "mean_difference": -0.01, "mean_absolute_difference_as_percent_of_the_mean_size": 5.0, "mean_absolute_difference_in_changes_between_members_as_percent_of_their_mean_size": 7.9}, "PBEsol against r²SCAN": {"on_each_member's_sign": {"agree": 3, "disagree": 0, "too_close_to_tell": 1}, "on_each_pair's_order": {"agree": 5, "disagree": 0, "too_close_to_tell": 1}, "mean_difference": -0.035, "mean_absolute_difference_as_percent_of_the_mean_size": 6.9, "mean_absolute_difference_in_changes_between_members_as_percent_of_their_mean_size": 6.2}}}]}